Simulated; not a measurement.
{"formula": "CaMgSe2", "space_group": "R-3m", "property": "point defect", "of": {"defect": "interstitial H"}, "method": {"name": "HSE06 supercell at one k-point, with the atoms held where r²SCAN left them after a search in PBEsol, and corrected for its size", "program": "VASP 6.6.1, with our DFT code for the band gap and the permittivities, and pydefect 0.10.1 for the correction", "known_error": "Hydrogen's levels were 0.09 eV from measured ones on average in eight semiconductors, though in wide gaps it came out deep where a shallow state is also seen."}, "notes": ["Charges from +1 to −1 were calculated, in a supercell of 48 atoms whose images lie 10.7 Å apart. There, at one mean-value k-point, away from Γ, VASP relaxed ten defect structures with PBEsol, and then, with r²SCAN, the best at each charge that the defect held. A relaxation stops, often at its first step in the second functional, once it is predicted to gain under 4 meV more in the first or 8 meV in the second, and that gain is counted. One that runs out of steps may have up to 50 meV left. The size correction (after Kumagai and Oba) uses a static permittivity of 13.6 to 13.7 by axis.", "Only its likeliest places were calculated, so a lower one may have been missed. Only the nearest neighbours are listed, so longer bonds may be left out.", "The remaining notes are on the crystal's structure and ground state.", "The gap in r²SCAN is typically 20 to 30% too narrow, by our tests."], "caution": "Some of these results are doubtful; see the notes after them.", "values": {"host_band_gap_eV": 3.37, "stable_charges": [1, -1], "transition_levels": [{"charges": "+1/-1", "above_valence_band_eV": 1.7, "below_conduction_band_eV": 1.67}]}, "structure": {"cell": {"a": 4.034, "c": 19.771}, "sites": [["Ca", "3a", 0, 0, 0], ["Mg", "3b", 0, 0, 0.5], ["Se", "6c", 0, 0, 0.2433]], "relaxed_in": "r²SCAN", "starting_structure": "a calculated one from the Alexandria database"}, "ground_state": {"method": "r²SCAN", "program": "our DFT code", "energy_above_hull_meV_per_atom": 27, "magnetic_order": "none"}, "notes_on_the_results": {"notes": ["VASP then ran HSE06 on four of the defect's structures and on the perfect cell, with the atoms held. Those are the states that were stable in r²SCAN or might become so, and the hybrid hasn't tested any other charge. The valence-band top is the perfect cell's highest level, moved by r²SCAN's step from its k-point to the true top, and the gap of 3.4 eV is HSE06's by our DFT code.", "As the Fermi level rises through the gap, the defect's charge goes from +1 to −1. (+1/−1) lies 1.70 eV above the valence-band top and 1.67 eV below the conduction-band bottom. It takes more than one electron at once (negative U), and there the charge 0 lies 0.46 eV higher.", "Counting from the valence-band top, the study from r²SCAN's energies, in the same gap, has (+1/−1) at 1.67 eV.", "At a charge of +1, it has 1 Se at 1.56 Å. At a charge of −1, it has 3 Ca at 2.19 Å and 1 Mg at 2.44 Å.", "HSE06 often makes so wide a gap too narrow, by a few tenths of an eV or, in the widest, by over 2 eV, so levels may lie further from one edge or both than is given, and one just inside the true gap may be missed."]}, "run_times": {"this_property": ["Our DFT code, r²SCAN single point (4 atoms, 108 k-points): 3 s on 4 vCPUs (Intel Xeon).", "Our DFT code, HSE06 single point (4 atoms, 108 k-points): 6 s on 16 vCPUs (Intel Xeon).", "Our DFT code, r²SCAN single point with band energies (4 atoms, 196 k-points, bands at 4 k-points): 4 s on 4 vCPUs (Intel Xeon).", "Our DFT code, r²SCAN DFPT Γ-point phonons, permittivity and Born charges with their ground state (4 atoms, 108 k-points, further k-points of its own for the field's response): 26 s on 4 vCPUs (AMD EPYC).", "pydefect, finite-size charge corrections, 19 runs: 2 to 4 s each on 4 vCPUs (AMD EPYC), summing to 51 s.", "Its runs, timed or not, include those on the perfect crystal, and the semilocal search for the defect's structures."]}}